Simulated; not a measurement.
{"formula": "TaSe2", "space_group": "R3m", "property": "one free layer's structure and bands, and the energy to peel it off the crystal", "method": {"name": "r²SCAN+rVV10, with HSE06 for the gap that is marked so", "program": "dft", "known_error": "Layers with moments or a Hubbard U are all but untested against measurement, and in our tests of r²SCAN+rVV10 on others its exfoliation energies lay within the wide scatter of measurements for three crystals and 35% under the one measurement for a fourth, the gaps of 11 monolayers were on average a fifth narrower than tunnelling spectra give on a substrate (which itself narrows them), and the ionisation energies of three dichalcogenides were within 0.15 eV of the usual values on a substrate, so that with the narrow gaps their affinities came out 0.4 to 0.6 eV too large, while wide-gap BN's ionisation energy was 1.5 eV too small. Those tests were all without HSE06."}, "notes": ["The gap is called direct or indirect in the zone of the layer's magnetic cell.", "X lies along the layer's a, and Y along its b.", "Here k is in the reciprocal vectors of the layer's cell.", "The layer's other figures leave out spin–orbit coupling.", "The free layer keeps the order of spins that it has within the crystal, and no other was tried.", "The crystal's spins or orbitals distort it. The bulk structure given here averages that out, but the layer keeps it, and its strain and contacts are counted from the distorted crystal.", "The shortest contact between the crystal's layers is Se–Se.", "The layer was relaxed with about 14 Å of vacuum between its images, keeping its symmetry, and wasn't tested for distortions or unstable vibrations. Its cell is converged to about 0.3% by its stress, with any steps made between relaxations in fixed cells.", "The space group and the ground state are the bulk crystal's, as are the sizes of the errors in the later notes, though their warnings about the method hold for the layer too.", "The remaining notes are on the crystal's structure and ground state.", "The ground state's two gaps alone don't show whether spin–orbit coupling has inverted the bands.", "The magnetic orders were compared without spin–orbit coupling, which is strong on Ta, and can change which is lowest.", "r²SCAN+rVV10 can choose the wrong magnetic order, or give one to a crystal that really has none."], "caution": "Some of these results are doubtful; see the notes after them.", "values": {"exfoliation_energy_meV_per_Å2": 22.1, "exfoliation_energy_meV_per_atom": 76, "layer_band_gap_eV": 0.31, "layer_gap_is_direct": null, "layer_least_direct_gap_eV": 0.38, "layer_least_direct_gap_at": "Γ", "layer_band_gap_hse06_eV": 0.66, "layer_band_gap_with_spin_orbit_eV": 0.16, "layer_ionisation_energy_eV": 5.69, "layer_electron_affinity_eV": 5.38, "layer_magnetic_order": "antiferromagnetic", "layer_thickness_between_outermost_nuclei_Å": 3.35, "layer_strain_when_freed_percent": 0.0, "layer_spacing_in_the_crystal_Å": 6.49, "shortest_contact_between_layers_Å": 3.72}, "structure": {"free_layer": {"layer_group_in_its_standard_setting": "pm2m", "cell": {"a": 3.457, "b": 11.94, "gamma": 90.0}, "columns": ["element", "x", "y", "height_Å", "moment_within_its_sphere_μB"], "atoms": [["Ta", 0.0, 0.0415, 0.0, 0.42], ["Ta", 0.0, 0.5415, 0.0, -0.42], ["Ta", 0.5, 0.2928, 0.0, -0.13], ["Ta", 0.5, 0.7928, 0.0, 0.13], ["Se", 0.5, 0.4585, -1.675, 0.0], ["Se", 0.5, 0.9585, -1.675, 0.0], ["Se", 0.0, 0.2084, -1.659, 0.01], ["Se", 0.0, 0.7084, -1.659, -0.01], ["Se", 0.0, 0.2084, 1.659, 0.01], ["Se", 0.0, 0.7084, 1.659, -0.01], ["Se", 0.5, 0.4585, 1.675, 0.0], ["Se", 0.5, 0.9585, 1.675, 0.0]], "relaxed_in": "r²SCAN+rVV10"}, "bulk_crystal": {"cell": {"a": 3.452, "c": 19.481}, "sites": [["Ta", "3a", 0, 0, 0], ["Se", "3a", 0, 0, 0.2479], ["Se", "3a", 0, 0, 0.419]], "relaxed_in": "r²SCAN+rVV10", "starting_structure": "a calculated one from the Materials Project"}}, "ground_state": {"method": "r²SCAN+rVV10", "program": "dft", "energy_above_hull_meV_per_atom": 0, "magnetic_order": "antiferromagnetic"}, "notes_on_the_results": {"notes": ["The layer's gap comes out indirect, with its valence top at a point near k = (0.12, 0.5) and its conduction bottom at a point 0.8 of the way from Γ to X, but by under 0.1 eV, too little for the method to settle.", "In HSE06, by the DFT code, at the same positions and without spin–orbit coupling, the layer's gap is 0.66 eV. The crystal's gap in HSE06 is 0.45 eV.", "In the DFT code's r²SCAN+rVV10, the layer's gap is 0.16 eV with spin–orbit coupling and 0.31 eV without. The gaps alone don't show whether it has inverted the bands. The run with it was started with the spins along the layer's normal.", "The cell given is the layer's magnetic one, with 2 times the area of its chemical cell.", "The remaining notes are on the crystal's structure and ground state.", "In its magnetic order, a distortion shifts atoms by up to 0.01 Å, which is averaged out in the structure that is given.", "Calculated moments can open a gap as narrow as this crystal's in one that is really a metal, as r²SCAN's do in TaSe₂, though a real gap may also be wider."]}, "run_times": {"this_property": ["r²SCAN+rVV10 single point, 4 runs (12 atoms, spin-polarised): from 55 s to 1.9 min (both of those: 162 k-points) on 16 vCPUs, summing to 5.6 min.", "r²SCAN+rVV10 single point, 2 runs (12 atoms, spin-polarised, cell with vacuum): 1.9 min (20 k-points) and 3.9 min (27 k-points) on 4 vCPUs.", "r²SCAN+rVV10 relaxation in a fixed cell, 3 runs (12 atoms, 27 k-points, spin-polarised, cell with vacuum): from 2.9 min to 4.6 min (both of those: 3 steps) on 16 vCPUs, summing to 11 min.", "r²SCAN+rVV10 single point with band energies, 4 runs (12 atoms, 27 k-points, spin-polarised, cell with vacuum): from 65 s to 2.9 min (both of those: bands at 60 k-points) on 16 vCPUs, summing to 8.1 min.", "HSE06 single point with band energies (12 atoms, 10 k-points, bands at 8 k-points, spin-polarised, cell with vacuum): 6.7 min on 32 vCPUs (AMD EPYC).", "HSE06 single point with band energies, 2 runs (12 atoms, 36 k-points, spin-polarised): 9.5 min (bands at 8 k-points) and 9.8 min (bands at 5 k-points) on 16 vCPUs.", "PBEsol+U single point, 2 runs (12 atoms, spin-polarised): 15 s (15 k-points) and 17 s (6 k-points, cell with vacuum) on 4 vCPUs (Intel Xeon).", "HSE06 single point (12 atoms, 10 k-points, spin-polarised, cell with vacuum): 2.4 min on 32 vCPUs (AMD EPYC).", "HSE06 single point (12 atoms, 36 k-points, spin-polarised): 3.1 min on 16 vCPUs (Intel Xeon).", "r²SCAN+rVV10+SOC single point with band energies, 2 runs (12 atoms, 20 k-points, cell with vacuum): 6.6 min (bands at 16 k-points) and 14 min (with a search for the band edges) on 16 vCPUs.", "Together these used 23 vCPU-hours."]}}